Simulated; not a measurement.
{"formula": "Nb3VC2As2", "space_group": "P3m1", "property": "relaxed structure and formation energy", "method": {"name": "r²SCAN", "program": "dft", "known_error": "On compounds other than oxides and halides in our tests, it missed measured formation enthalpies by 0.06 eV per atom and volumes by 1.6% on average. Its competing phases and elements may have used any of our builds. Put on one zero, their energies agreed within 0.13 meV per atom in nine of ten, but about one magnetic run in fifty ended in another state."}, "notes": ["A learned potential took the relaxation's first steps, and DFT finished it. No distortion of lower symmetry was looked for, except any that an order of spins or orbitals brings, so the crystal may be unstable against one.", "The hull is built from a list of measured and predicted phases of these elements, in the same method. Most of those were relaxed by a learned potential and then loosely by DFT, which in a few left the potential's cell as it was.", "In our tests the cohesive energies of 22 transition metals missed by 0.4 eV per atom on average, and a compound carries its elements' errors in proportion.", "The states at the Fermi level are averaged over about 0.1 eV.", "A label such as Nb1 counts that element's sites, in the structure's order.", "The formation energy is relative to bcc Nb, bcc V, graphite and black As (not its usual form).", "Our list of phases has no other structure of this formula, so none was compared."], "values": {"formation_energy_eV_per_atom": -0.701, "energy_above_hull_meV_per_atom": 36, "cohesive_energy_eV_per_atom": 6.32, "band_gap_eV": 0.0, "states_at_fermi_level_per_eV_per_atom": 0.4, "unenhanced_sommerfeld_coefficient_mJ_per_K2_per_mol_of_atoms": 0.94, "density_g_per_cm3": 7.61, "volume_Å3_per_atom": 13.73, "magnetic_order": "none", "dimensions_of_bonding": 3, "is_polar": true, "nearest_neighbours_Å": {"V–C": 2.13, "Nb–C": 2.22, "V–As": 2.56, "Nb–As": 2.66}, "neighbours": {"Nb1": "3 C at 2.22 Å, 3 As at 2.67 Å, 3 V at 2.84 Å and 6 Nb at 3.29 Å [NbC₃As₃ octahedron, angles 76 to 96°]", "Nb2 and Nb3": "3 C at 2.22 Å, 3 As at 2.66 to 2.67 Å and 9 Nb at 2.97 to 3.29 Å [NbC₃As₃ octahedron, angles 76 to 96°]", "V": "3 C at 2.13 Å, 3 As at 2.56 Å, 3 Nb at 2.84 Å and 6 V at 3.29 Å [VC₃As₃ octahedron, angles 80 to 101°]", "C1": "6 Nb at 2.22 Å", "C2": "3 V at 2.13 Å and 3 Nb at 2.22 Å", "As1": "3 V at 2.56 Å and 3 Nb at 2.67 Å", "As2": "6 Nb (3 at 2.66 and 3 at 2.67 Å)"}, "lowest_mixture_of_other_formulas": [{"formula": "Nb3CAs2", "space_group": "P6_3/mmc", "share_of_atoms": 0.75, "formation_energy_eV_per_atom": -0.782, "structure_is_from": "our own calculations"}, {"formula": "V6C5", "space_group": "P3_112", "share_of_atoms": 0.229, "formation_energy_eV_per_atom": -0.662, "structure_is_from": "the Materials Project"}, {"formula": "C", "share_of_atoms": 0.021}], "energy_above_that_mixture_meV_per_atom": 36}, "structure": {"cell": {"a": 3.292, "c": 11.706}, "sites": [["Nb", "1a", 0, 0, 0], ["Nb", "1a", 0, 0, 0.319], ["Nb", "1b", "1/3", "2/3", 0.5144], ["V", "1b", "1/3", "2/3", 0.8203], ["C", "1c", "2/3", "1/3", 0.4167], ["C", "1c", "2/3", "1/3", 0.9016], ["As", "1a", 0, 0, 0.6744], ["As", "1b", "1/3", "2/3", 0.1596]], "relaxed_in": "r²SCAN", "before_relaxation": {"source": "a calculated one from the Open Quantum Materials Database", "space_group": "P3m1", "cell": {"a": 3.29, "c": 11.868}, "sites": [["Nb", "1a", 0, 0, 0], ["Nb", "1a", 0, 0, 0.3191], ["Nb", "1b", "1/3", "2/3", 0.5146], ["V", "1b", "1/3", "2/3", 0.8209], ["C", "1c", "2/3", "1/3", 0.417], ["C", "1c", "2/3", "1/3", 0.9011], ["As", "1a", 0, 0, 0.6757], ["As", "1b", "1/3", "2/3", 0.1594]]}}, "notes_on_the_results": {"notes": ["Through its 3 C and 3 As, Nb1 shares a face with 1 Nb, edges with 6 Nb and 3 V, and corners with 6 Nb (Nb–As–Nb 138°) and 3 V. Through its 3 C and 3 As, Nb2 shares a face with 1 Nb, edges with 9 Nb, and corners with 9 Nb (Nb–C/As–Nb 138 to 180°). Through its 3 C and 3 As, Nb3 shares a face with 1 V, edges with 9 Nb, and corners with 3 Nb (Nb–C–Nb 180°) and 6 V. Through its 3 C and 3 As, V shares a face with 1 Nb, edges with 3 Nb and 6 V, and corners with 9 Nb.", "No lower state came from starting with parallel or opposed spins."]}, "run_times": {"relaxation_and_ground_state": ["The learned potential PET-OMat, first guess at the structure, which DFT may not use (8 atoms): 9 s on 4 vCPUs (Intel Xeon).", "r²SCAN single point, 8 runs (8 atoms): from 6 s (324 k-points, light settings) to 21 s (972 k-points) on 4 vCPUs (AMD EPYC), summing to 97 s.", "r²SCAN single point, 3 runs (16 atoms, spin-polarised, light settings): from 12 s (216 k-points) to 33 s (288 k-points) on 16 vCPUs (AMD EPYC), summing to 62 s.", "r²SCAN relaxation (8 atoms, 450 k-points, 6 steps): 10 s on 16 vCPUs (AMD EPYC).", "r²SCAN single point with band energies (8 atoms, 576 k-points, bands at 230 k-points): 11 s on 16 vCPUs (AMD EPYC).", "Together these used 29 vCPU-minutes."]}}